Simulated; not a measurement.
{"formula": "YSF", "space_group": "P4/nmm", "property": "point defect", "of": {"defect": "Mn on Y's site"}, "method": {"name": "r²SCAN supercell at one k-point, searched from several starting structures in PBEsol, corrected for its size, and set against HSE06's band edges", "program": "VASP 6.6.1, with our DFT code for the band edges and the permittivity, and pydefect 0.10.1 for the correction", "known_error": "Twenty-nine levels of Ti to Cu, nearly all in tetrahedral semiconductors, were 0.2 eV from measured ones on average, but both in gaps of over 3.5 eV were 0.8 too high; formation energies were 0.5 eV off for Schottky and Frenkel pairs, nearly all in halides, and a like calculation of neutral oxygen vacancies was 0.8 eV off."}, "notes": ["Charges from +5 to −2 were calculated, in a supercell of 48 atoms whose images lie 10.2 Å apart. There, at one mean-value k-point, away from Γ, VASP relaxed 46 defect structures with PBEsol, and then, with r²SCAN, the best at each charge that the defect held. A relaxation stops, often at its first step in the second functional, once it is predicted to gain under 4 meV more in the first or 8 meV in the second, and that gain is counted. One that runs out of steps may have up to 50 meV left. The size correction (after Kumagai and Oba) uses a static permittivity of 14.4 to 16.1 by axis.", "Only the nearest neighbours are listed, so longer bonds may be left out.", "The remaining notes are on the crystal's structure and ground state.", "The gap in r²SCAN is typically 20 to 30% too narrow, by our tests."], "caution": "Some of these results are doubtful; see the notes after them.", "values": {"host_band_gap_eV": 2.28, "stable_charges": null, "transition_levels": [{"charges": "+5/+4", "above_valence_band_eV": null, "below_conduction_band_eV": null}], "formation_energy_with_fermi_level_at_valence_band_top_eV": {"+5": -0.03, "+4": null}, "formation_energy_with_fermi_level_in_mid_gap_eV": null, "growth_for_these_energies": {"favours_the_defect": "most", "chemical_potentials_from_elements_at_0_K_eV": {"Mn": -2.14, "Y": -5.94}, "in_equilibrium_with": ["solid YF₃ from the Materials Project", "solid MnS from the Materials Project", "solid MnS₂ (structure by analogy)"]}, "unpaired_electrons": {"+5": 3}}, "structure": {"origin_choice": 2, "cell": {"a": 3.777, "c": 6.822}, "sites": [["Y", "2c", 0.25, 0.25, 0.227], ["S", "2c", 0.25, 0.25, 0.6457], ["F", "2a", 0.75, 0.25, 0]], "relaxed_in": "r²SCAN", "starting_structure": "a calculated one from the Materials Project"}, "ground_state": {"method": "r²SCAN", "program": "our DFT code", "energy_above_hull_meV_per_atom": 0, "magnetic_order": "none"}, "notes_on_the_results": {"notes": ["Aligned by the mean electrostatic potential, HSE06's valence-band top lies 0.38 eV below r²SCAN's, and its conduction-band bottom 0.12 eV above r²SCAN's, whose gap is 1.78 eV with the supercell's settings. Unless it is said below, a deep level stays put while those edges move, so its depth changes by that edge's shift.", "The level (+5/+4) isn't given: a further electron may well be held like the one before it, but this method can't show how deeply. Whatever that state's energy, the charges +5 and +3 cross 0.49 eV above the valence-band top and 1.79 eV below the conduction-band bottom.", "At a charge of +5, with three unpaired electrons and 87% of the atoms' spin on one Mn, it has 5 S at 2.22 to 2.55 Å, where Y had 4 F at 2.44 Å and 5 S at 2.81 to 2.86 Å (of which 4 F are now 3.08 to 3.73 Å away), and lies 0.9 Å off the site, and two S have formed a bond of 2.11 Å. At a charge of +1, with three unpaired electrons and 87% of the atoms' spin on one Mn, it has 5 S at 2.22 to 2.41 Å, where Y had 4 F at 2.44 Å and 5 S at 2.81 to 2.86 Å (of which 4 F are now 3.23 Å away), and lies 0.8 Å off the site. At a charge of 0, with four unpaired electrons and 92% of the atoms' spin on one Mn, it has 5 S at 2.36 to 2.52 Å, where Y had 4 F at 2.44 Å and 5 S at 2.81 to 2.86 Å (of which 4 F are now 3.16 Å away), and lies 0.7 Å off the site. At a charge of −1, with five unpaired electrons and 96% of the atoms' spin on one Mn, it has 5 S at 2.47 to 2.66 Å and 4 F at 2.93 Å, where Y had 4 F at 2.44 Å and 5 S at 2.81 to 2.86 Å, and lies 0.5 Å off the site.", "The following capture's numbers are only for information, and aren't settled, since the energy of one of its two charges isn't. At a charge of 0 the defect can capture an electron from the conduction-band bottom, which frees 1.40 eV. The atoms then move, by 2.8 amu^½ Å in mass-weighted distance, and give 0.65 eV to phonons, so the emission peaks at 0.75 eV. Of that relaxation, 0.27 eV is the correction for the cell's size, mostly for the ions' polarisation beyond it. The motion and its forces are only those within the cell. By the forces that set off that motion, the phonons' mean energy is 33 meV, and so the Huang–Rhys factor is 20. That makes the band 0.34 eV wide at half its height in the cold, and 0.46 eV at 300 K. The two states' parabolas cross 0.22 eV up, which is the classical barrier to capture without light. Any error in HSE06's gap passes into these energies.", "Where Mn has a partly filled d or f shell, its levels are less sure, since r²SCAN misplaces such a shell. At a charge of +5 the correction for the cell's size is 1.0 eV. It takes the charge as a point, and hasn't been tested here at so high a charge, so what rests on that state is less sure than usual.", "These further numbers aren't settled. By r²SCAN's own states, at +5, +4, +3, +2, +1, 0, −1 and −2, (+5/+1) lies 0.26 eV above the valence-band top, and (+5/+4) lies 0.91 eV inside the conduction band.", "Whether a charge more negative than +4 is stable isn't known, since that turns on an energy that this method can't give.", "These numbers aren't settled, and are only for information. The charges that came out stable are +5, +1, 0 and −1. With the Fermi level at the valence-band top, the formation energy came out at 2.00 eV or less at a charge of +4, 0.95 eV at +3, 3.09 eV at +2, 1.00 eV at +1, 1.49 eV at 0, 2.37 eV at −1 and 8.40 eV at −2. A bound isn't a run's energy, but that of the next charge with a weakly bound carrier added. Counted from the valence-band top, the runs put the level (+5/+1) at 0.26 eV, the level (+1/0) at 0.49 eV and the level (0/−1) at 0.88 eV. In mid-gap the formation energy came out at 1.23 eV.", "F₂ is taken as no richer than at 1000 K and 1 bar, and all else is at 0 K. With the Fermi level less than 0.01 eV above the valence-band top its energy is below zero, so it would form until it had pushed the Fermi level back.", "The remaining notes are on the crystal's structure and ground state.", "Only estimates put some other structures of this formula higher, so one may still be lower. They rest partly on a stored DFT result in our DFT code's r²SCAN, and partly on a structure that a learned potential relaxed, and DFT didn't."]}, "run_times": {"this_property": ["Our DFT code, r²SCAN single point (6 atoms, 100 k-points): 4 s on 4 vCPUs (AMD EPYC).", "Our DFT code, HSE06 single point (6 atoms, 108 k-points): 10 s on 16 vCPUs (AMD EPYC).", "Our DFT code, r²SCAN single point with band energies (6 atoms, 216 k-points, bands at 4 k-points): 6 s on 4 vCPUs (AMD EPYC).", "Our DFT code, r²SCAN DFPT Γ-point phonons, permittivity and Born charges with their ground state (6 atoms, 150 k-points, further k-points of its own for the field's response): 30 s on 4 vCPUs (AMD EPYC).", "pydefect, finite-size charge corrections, 51 runs: 2 to 3 s each on 4 vCPUs, summing to 1.9 min.", "Its runs, timed or not, include those on the perfect crystal, and any on an element, but not those behind its hull of competing phases."]}}